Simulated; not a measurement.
{"formula": "Sc3NiPd", "space_group": "P2_1/m", "property": "orbital make-up of the electronic states", "method": {"name": "r²SCAN, with Löwdin's projections of the states", "program": "our DFT code", "known_error": "In our tests on 61 crystals, our DFT code and VASP agreed within 0.05 eV on a centre and 1 point on a share nine times in ten, but another choice of orbitals often changes a share by 10 to 60% of itself, and typically moves a centre by 0.1 eV, or by 0.3 for an early metal's d and 0.7 for a metal's p."}, "notes": ["Our DFT code projects the states on free atoms' orbitals, made orthogonal by Löwdin's method, and our own script averages over energy, so counts and shares are approximate.", "A shell's centre is the mean energy of the middle 80% of its filled states, over all its element's atoms, and its marks are the means around their 10% and 90% points. Its count includes its share of the bonds, so a formally empty shell has one too.", "Energies are from the Fermi level, and states are counted down to −12 eV, or −17 for Sc 3d. A shell may have gaps between its marks, so its centre is a mean and needn't be a level. Weight in a distant band can pull a mark far out, and the centre too.", "Densities of states are of both spins, and are converged to about 5%, except beside narrow peaks and in dips. Those at the Fermi level are averaged over about 0.1 eV, so beside a steep edge they take in its tail.", "The rest of the states lies in shells that aren't named, such as most elements' outer s, or in no orbital, as between the atoms. Most metals' empty p shells aren't projected on, so their neighbours' counts and shares take in part of that weight.", "The d shell of Sc is wide enough to take in part of the neighbours' states, so its weight in the filled states and at the Fermi level can be too high."], "structure": {"cell": {"a": 6.593, "b": 4.264, "c": 7.098, "beta": 107.67}, "sites": [["Sc", "2e", 0.0601, 0.25, 0.2254], ["Sc", "2e", 0.3209, 0.25, 0.9172], ["Sc", "2e", 0.657, 0.25, 0.4224], ["Ni", "2e", 0.0623, 0.25, 0.5848], ["Pd", "2e", 0.6976, 0.25, 0.8353]], "relaxed_in": "r²SCAN", "starting_structure": "a calculated one from the Alexandria database"}, "values": {"filled_shells": {"Sc 3d": {"electrons_per_atom": 1.8, "centre_eV": -1.76, "lower_mark_eV": -3.8, "upper_mark_eV": -0.2}, "Ni 3d": {"electrons_per_atom": 8.9, "centre_eV": -2.28, "lower_mark_eV": -3.2, "upper_mark_eV": -1.3}, "Pd 4d": {"electrons_per_atom": 9.3, "centre_eV": -3.67, "lower_mark_eV": -4.0, "upper_mark_eV": -3.0}}, "states_at_the_fermi_level_per_eV_per_atom": 0.9, "mean_states_per_eV_per_atom_in_ranges_from_the_fermi_level": {"−1.5 to 0 eV": 0.73, "−0.3 to 0 eV": 0.83, "0 to 0.3 eV": 0.85, "0 to 1.5 eV": 1.11}, "shares_at_the_fermi_level_percent": {"Sc 3d": 69, "Ni 3d": 7, "Pd 4d": 3, "the rest": 22}, "states_at_the_fermi_level_per_eV_per_atom_of_its_element": {"Sc 3d": 1.03, "Ni 3d": 0.3, "Pd 4d": 0.12}}, "ground_state": {"method": "r²SCAN", "program": "our DFT code", "energy_above_hull_meV_per_atom": 38, "magnetic_order": "none"}, "notes_on_the_results": {"notes": ["Within 1.5 eV of the Fermi level the density of states, per eV and atom and averaged over about 0.1 eV, is highest (1.68) at +1.25 eV. Within 1.5 eV of the Fermi level it is lowest (0.38) at −0.85 eV."]}, "run_times": {"this_property": ["Our DFT code, r²SCAN single point with density of states (10 atoms, 288 k-points, 1,760-point k-mesh for the density of states): 52 s on 16 vCPUs (AMD EPYC)."]}}